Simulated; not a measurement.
{"formula": "Ru2VGe", "space_group": "P4/mmm", "property": "orbital make-up of the electronic states", "method": {"name": "r²SCAN, with Löwdin's projections of the states", "program": "our DFT code", "known_error": "In our tests on 61 crystals, our DFT code and VASP agreed within 0.05 eV on a centre and 1 point on a share nine times in ten, but another choice of orbitals often changes a share by 10 to 60% of itself, and typically moves a centre by 0.1 eV, or by 0.3 for an early metal's d and 0.7 for a metal's p."}, "notes": ["Our DFT code projects the states on free atoms' orbitals, made orthogonal by Löwdin's method, and our own script averages over energy, so counts and shares are approximate.", "A shell's centre is the mean energy of the middle 80% of its filled states, over all its element's atoms, and its marks are the means around their 10% and 90% points. Its count includes its share of the bonds, so a formally empty shell has one too.", "Energies are from the Fermi level, and states are counted down to −12 eV, or −17 for V 3d, Ge 4s and Ge 4p. A shell may have gaps between its marks, so its centre is a mean and needn't be a level. Weight in a distant band can pull a mark far out, and the centre too.", "Densities of states are of both spins, and are converged to about 5%, except beside narrow peaks and in dips. Those at the Fermi level are averaged over about 0.1 eV, so beside a steep edge they take in its tail.", "The rest of the states lies in shells that aren't named, such as most elements' outer s, or in no orbital, as between the atoms. Most metals' empty p shells aren't projected on, so their neighbours' counts and shares take in part of that weight.", "The remaining notes are on the crystal's structure and ground state.", "r²SCAN can give a metal moments that are too large, or that the real one lacks, and can choose the wrong order."], "values": {"filled_shells": {"Ru 4d": {"electrons_per_atom": 7.4, "centre_eV": -3.24, "lower_mark_eV": -5.6, "upper_mark_eV": -1.3}, "V 3d": {"electrons_per_atom": 3.7, "centre_eV": -2.54, "lower_mark_eV": -5.2, "upper_mark_eV": -0.3}, "Ge 4s": {"electrons_per_atom": 1.3, "centre_eV": -10.38, "lower_mark_eV": -11.7, "upper_mark_eV": -5.7}, "Ge 4p": {"electrons_per_atom": 2.7, "centre_eV": -4.97, "lower_mark_eV": -7.1, "upper_mark_eV": -2.3}}, "states_at_the_fermi_level_per_eV_per_atom": 0.36, "mean_states_per_eV_per_atom_in_ranges_from_the_fermi_level": {"−1.5 to 0 eV": 0.59, "−0.3 to 0 eV": 0.52, "0 to 0.3 eV": 0.4, "0 to 1.5 eV": 1.1}, "shares_at_the_fermi_level_percent": {"V 3d": 70, "Ru 4d": 23, "Ge 4s": 2, "Ge 4p": 1, "the rest": 3}, "states_at_the_fermi_level_per_eV_per_atom_of_its_element": {"Ru 4d": 0.17, "V 3d": 0.99, "Ge 4s": 0.033, "Ge 4p": 0.018}}, "structure": {"cell": {"a": 4.217, "c": 3.021}, "sites": [["Ru", "2e", 0, 0.5, 0.5], ["V", "1a", 0, 0, 0], ["Ge", "1c", 0.5, 0.5, 0]], "relaxed_in": "r²SCAN", "starting_structure": "a calculated one from the Open Quantum Materials Database"}, "ground_state": {"method": "r²SCAN", "program": "our DFT code", "energy_above_hull_meV_per_atom": 77, "magnetic_order": "antiferromagnetic"}, "notes_on_the_results": {"notes": ["Within 1.5 eV of the Fermi level the density of states, per eV and atom and averaged over about 0.1 eV, is highest (1.75) at +0.70 eV. Within 1.5 eV of the Fermi level it is lowest (0.36) at the Fermi level.", "The remaining notes are on the crystal's structure and ground state.", "The crystal lies 77 meV per atom above another structure of this formula, one from the Materials Project in space group Fm-3m."]}, "run_times": {"this_property": ["Our DFT code, r²SCAN single point with density of states (8 atoms, 432 k-points, 2,662-point k-mesh for the density of states, spin-polarised): 50 s on 16 vCPUs (Intel Xeon)."]}}